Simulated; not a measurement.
{"formula": "TbAl2", "space_group": "Fd-3m", "property": "plasma frequency and Fermi velocity", "method": {"name": "r²SCAN", "program": "Our DFT code and BoltzTraP2 26.3.1", "known_error": "In our tests on 28 metals, its plasma frequencies missed the measured ones by 13% in the median and were mostly too high, most of all in the magnets Fe and FeSn, at 1.7 and 2.6 times the measured."}, "notes": ["BoltzTraP2 interpolated the bands from 72 irreducible k-points. The sums over the Fermi surface are at 300 K, without spin–orbit coupling. The plasma frequency is Drude's, unscreened. All electrons are taken to have one mean free path λ, which isn't calculated. Correlations that make electrons heavier are left out.", "The remaining notes are on the crystal's structure and ground state.", "Tb is calculated as trivalent, with its 4f electrons held in the core, so their moment and levels are left out. Its PAW file is pslibrary's, regenerated with an added f projector that was set by agreement with VASP."], "values": {"plasma_frequency_eV": 3.64, "rms_fermi_velocity_1e5_m_per_s": 3.57, "resistivity_times_mean_free_path_1e-16_ohm_m2": 16.8}, "structure": {"origin_choice": 2, "cell": {"a": 7.854}, "sites": [["Tb", "8a", 0.125, 0.125, 0.125], ["Al", "16d", 0.5, 0.5, 0.5]], "relaxed_in": "r²SCAN", "starting_structure": "a calculated one from the Materials Project"}, "ground_state": {"method": "r²SCAN", "program": "our DFT code", "energy_above_hull_meV_per_atom": 0, "magnetic_order_without_4f_moments": "none"}, "notes_on_the_results": {"notes": ["On their own k-mesh, these sums have 0.81 states per eV and atom at the Fermi level.", "The remaining notes are on the crystal's structure and ground state.", "An estimate puts this formula's other structure higher. It rests on a stored DFT result in VASP's r²SCAN+rVV10, shifted by a fit to the scale of our DFT code's r²SCAN. Only the shift depends on a structure that a learned potential relaxed."]}, "run_times": {"this_property": ["Our DFT code, r²SCAN single point with band energies, 2 runs (6 atoms, 7×7×7 k-mesh): 7 s (bands at 35 k-points) and 8 s (bands at 72 k-points) on 4 vCPUs (AMD EPYC).", "Our DFT code, r²SCAN single point with band energies (6 atoms, 7×7×7 k-mesh, bands at 320 k-points): 7 s on 16 vCPUs (AMD EPYC).", "BoltzTraP2, band interpolation and Boltzmann transport, 2 runs (6 atoms, 4 bands): 6 s (35 irreducible k-points) and 6 s (72 irreducible k-points) on 4 vCPUs (AMD EPYC).", "Together these used 3.7 vCPU-minutes."]}}